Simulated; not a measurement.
{"formula": "KF·2H2O", "space_group": "Pmc2_1", "property": "point defect", "of": {"defect": "S on F's site"}, "method": {"name": "r²SCAN+rVV10 supercell at one k-point, searched from several starting structures in PBEsol, corrected for its size, and set against HSE06's band edges", "program": "VASP 6.6.1, with our DFT code for the band edges and the permittivity, and pydefect 0.10.1 for the correction", "known_error": "Twenty-four acceptors' levels were 0.26 eV from measured ones on average, and mostly too deep; formation energies were 0.5 eV off for Schottky and Frenkel pairs, nearly all in halides, and a like calculation of neutral oxygen vacancies was 0.8 eV off."}, "notes": ["Charges from +3 to −1 were calculated, in a supercell of 64 atoms whose images lie 9.6 Å apart. There, at one mean-value k-point, away from Γ, VASP relaxed 16 defect structures with PBEsol, and then, with r²SCAN+rVV10, the best at each charge that the defect held. A relaxation stops, often at its first step in the second functional, once it is predicted to gain under 4 meV more in the first or 8 meV in the second, and that gain is counted. One that runs out of steps may have up to 50 meV left. The size correction (after Kumagai and Oba) uses a static permittivity of 3.7 to 4.6 by axis.", "Only the nearest neighbours are listed, so longer bonds may be left out.", "The remaining notes are on the crystal's structure and ground state.", "The gap in r²SCAN+rVV10 is typically 20 to 30% too narrow, by our tests."], "caution": "Some of these results are doubtful; see the notes after them.", "structure": {"cell": {"a": 4.054, "b": 5.099, "c": 8.654}, "sites": [["K", "2a", 0, 0.1093, 0], ["O", "2a", 0, 0.3009, 0.2903], ["O", "2b", 0.5, 0.2068, 0.6048], ["H", "2b", 0.5, 0.2739, 0.7106], ["H", "2b", 0.5, 0.3621, 0.5386], ["H", "4c", 0.1906, 0.4054, 0.3228], ["F", "2b", 0.5, 0.4028, 0.893]], "relaxed_in": "r²SCAN+rVV10", "starting_structure": "a calculated one from the Materials Project"}, "values": {"stable_charges": null, "transition_levels": null, "formation_energy_with_fermi_level_at_valence_band_top_eV": null, "formation_energy_with_fermi_level_in_mid_gap_eV": null}, "ground_state": {"method": "r²SCAN+rVV10", "program": "our DFT code", "energy_above_hull_meV_per_atom": 0, "magnetic_order": "none"}, "notes_on_the_results": {"notes": ["The band edges are HSE06's, by our DFT code, 7.3 eV apart. Aligned by the mean electrostatic potential, HSE06's valence-band top lies 0.94 eV below r²SCAN+rVV10's, and its conduction-band bottom 0.50 eV above r²SCAN+rVV10's, whose gap is 5.83 eV with the supercell's settings. Unless it is said below, a deep level stays put while those edges move, so its depth changes by that edge's shift.", "The defect's levels aren't settled, since at a charge of +3 the whole cell rearranged.", "The study goes on without counting those runs of the defect, so none of the numbers below is settled. That leaves no calculated state at a charge of +3, though one there may be stable. It may lie far lower, so any formation energy below may be far too high, and any charge beyond those that were calculated is a guess. As the Fermi level rises through the gap, the defect's charge goes from +2 to +1, then 0, then −1. (+2/+1) lies 2.04 eV above the valence-band top and 5.23 eV below the conduction-band bottom. (+1/0) lies 3.21 eV above the valence-band top and 4.06 eV below the conduction-band bottom. (0/−1) lies 3.79 eV above the valence-band top and 3.48 eV below the conduction-band bottom.", "At a charge of −1, it has 4 H at 1.99 to 2.06 Å, where F had 4 H at 1.70 to 1.74 Å, and lies 0.7 Å off the site, and 3 O atoms have moved 0.7 to 0.8 Å away from the defect's site. At a charge of 0, with one unpaired electron and 81% of the atoms' spin on one S, it has 4 H at 2.08 to 2.17 Å, where F had 4 H at 1.70 to 1.74 Å, and lies 0.5 Å off the site, and 2 O atoms have moved 0.6 to 0.8 Å away from the defect's site. At a charge of +1, it has 2 O at 2.03 to 2.12 Å and 1 H at 2.03 Å, where F had 4 H at 1.70 to 1.74 Å (of which 3 H are now 2.49 to 3.19 Å away), and lies 1.4 Å off the site, and one H atom has moved 1.8 Å away from the defect's site. At a charge of +2, with one unpaired electron and 94% of the atoms' spin on one S and one O, it has 1 O at 1.62 Å, where F had 4 H at 1.70 to 1.74 Å (of which 4 H are now 2.11 to 3.52 Å away), and lies 1.7 Å off the site, and one H atom has moved 2.6 Å away from the defect's site.", "Formation energy, not settled: 4.19 eV with the Fermi level in mid-gap (−1.06 eV at the valence-band top and 0.71 eV at the conduction-band bottom), under the conditions of growth that favour the defect most, with chemical potentials, counted from the elements at 0 K, of −1.82 eV for S and −3.14 eV for F, in equilibrium with H₂ gas at 1000 K and 1 bar, solid H₂O from the Materials Project, solid KHF₂ from the Materials Project and solid K₂SO₄ from the Materials Project. Where the energy is below zero, the defect would form until it had moved the Fermi level.", "At a charge of −1 the defect can capture a hole from the valence-band top, which frees 3.79 eV. Its luminescence isn't settled, since its levels aren't, so these numbers are only for information. The atoms then move, by 3.4 amu^½ Å in mass-weighted distance, and give 0.97 eV to phonons, so the emission peaks at 2.82 eV. Of that relaxation, 0.60 eV is the correction for the cell's size, mostly for the ions' polarisation beyond it. The motion and its forces are only those within the cell. By the forces that set off that motion, the phonons' mean energy is 207 meV, and so the Huang–Rhys factor is 4.7. That makes the band 1.05 eV wide at half its height in the cold, and 1.05 eV at 300 K. The two states' parabolas cross 2.1 eV up, which is the classical barrier to capture without light. Any error in HSE06's gap passes into these energies.", "At a charge of +3 and +1 at least one starting structure didn't settle, or rearranged the whole cell, and is left out.", "These further numbers aren't settled. A state at a charge of +3 isn't counted, since the whole cell rearranged. If it is counted, then by r²SCAN+rVV10's own states, at +3, +2, +1, 0 and −1, (+3/+2) lies 2.04 eV above the valence-band top."]}, "run_times": {"this_property": ["Our DFT code, r²SCAN single point, 2 runs (16 atoms): 8 s (48 k-points) and 15 s (210 k-points) on 4 vCPUs (AMD EPYC).", "Our DFT code, r²SCAN single point with band energies (16 atoms, 48 k-points, bands at 85 k-points): 7 s on 16 vCPUs (AMD EPYC).", "Our DFT code, r²SCAN single point with band energies, 2 runs (16 atoms, 48 k-points): 8 s (bands at 8 k-points) and 10 s (bands at 16 k-points) on 4 vCPUs (AMD EPYC).", "Our DFT code, HSE06 single point (16 atoms, 32 k-points): 20 s on 16 vCPUs (Intel Xeon).", "Our DFT code, r²SCAN single point with band energies (16 atoms, 108 k-points, bands at 4 k-points): 14 s on 4 vCPUs (Intel Xeon).", "Our DFT code, r²SCAN DFPT Γ-point phonons, permittivity and Born charges with their ground state (16 atoms, 48 k-points, further k-points of its own for the field's response): 39 s on 4 vCPUs (AMD EPYC 9R45).", "pydefect, finite-size charge corrections, 22 runs: 2 to 6 s each on 4 vCPUs, summing to 55 s.", "Its runs, timed or not, include those on the perfect crystal, and any on an element, but not those behind its hull of competing phases."]}}